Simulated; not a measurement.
{"formula": "C6H4CdNO5P", "space_group": "P2_1/c", "property": "refractive index and optical absorption", "method": {"name": "r²SCAN+rVV10 by independent particles, moved to HSE06's gap, without excitons, local fields, phonons or spin–orbit coupling", "program": "dft", "known_error": "In our tests on 54 crystals with direct gaps over 1.2 eV, it missed the refractive index measured below the gap by 3% on average, while Abbe numbers were about a quarter too high, and absorption near the edge was often only half the measured."}, "notes": ["Local fields, which are strong in a molecule or a molecular ion, would lower the index most along its bonds, and can halve the birefringence, though they hardly changed a carbonate's.", "The onsets share the error of HSE06's gap. In our tests on 150 semiconductors to which it gave 1 to 4 eV, HSE06 missed the measured gap by 0.3 eV on average, and was up to about 1 eV too narrow in ionic ones.", "The remaining notes are on the crystal's structure and ground state.", "The gap in r²SCAN+rVV10 is typically 20 to 30% too narrow, by our tests."], "structure": {"cell": {"a": 9.277, "b": 8.74, "c": 9.828, "beta": 102.84}, "sites": [["N", "4e", 0.1895, 0.2374, 0.4534], ["H", "4e", 0.2351, 0.5482, 0.1753], ["H", "4e", 0.2737, 0.0756, 0.0715], ["H", "4e", 0.3704, -0.0086, 0.2883], ["H", "4e", 0.4682, 0.6154, 0.4626], ["Cd", "4e", 0.045, 0.7091, 0.5197], ["C", "4e", 0.2132, 0.1179, 0.3759], ["C", "4e", 0.3012, 0.17, 0.0106], ["C", "4e", 0.3533, 0.0889, 0.3511], ["C", "4e", 0.3813, 0.678, 0.1232], ["C", "4e", 0.4423, 0.1909, 0.9902], ["C", "4e", 0.4681, 0.1885, 0.4061], ["P", "4e", 0.0555, 0.5034, 0.7982], ["O", "4e", 0.0407, 0.0143, 0.1404], ["O", "4e", 0.0752, 0.5598, 0.1493], ["O", "4e", 0.0984, 0.6661, 0.8418], ["O", "4e", 0.2997, 0.7091, 0.6011], ["O", "4e", 0.3471, 0.5477, 0.1719]], "relaxed_in": "r²SCAN+rVV10", "starting_structure": "a measured one from the Crystallography Open Database"}, "values": {"refractive_index_at_long_wavelengths": 1.76, "electronic_permittivity": 3.09, "refractive_index_at_589_nm": 1.8, "refractive_index_at_589_nm_by_polarisation": {"perpendicular to the ab plane": 1.67, "along b": 1.81, "along a": 1.89}, "birefringence_at_long_wavelengths": 0.198, "birefringence_at_589_nm": 0.218, "abbe_number": 28, "onset_of_direct_absorption_at_1_per_μm_eV": 4.27, "onset_above_band_gap_eV": 0.37, "onset_of_direct_absorption_at_10_per_μm_eV": 4.63, "direct_absorption_at_589_nm_per_μm": 0, "efficiency_of_an_ideal_solar_cell_0.5_μm_thick_by_direct_absorption_percent": 0.0}, "ground_state": {"method": "r²SCAN+rVV10", "program": "dft", "energy_above_hull_meV_per_atom": 209, "magnetic_order": "none"}, "notes_on_the_results": {"notes": ["Every transition is moved up by 1.14 eV, which makes the least direct gap 3.90 eV, as in HSE06. That is also its band gap.", "The transition across r²SCAN+rVV10's least direct gap, at Γ, is forbidden or nearly so: its Kane energy 2|p|²/m is under 0.01 eV. The first transition at that point whose mean Kane energy is 1 eV or more lies 1.94 eV higher.", "Direct absorption that is under 1 per μm, but can still matter in a thick piece, begins at the least direct gap of 3.90 eV.", "Some polarisation reaches 1 per μm at 4.15 eV, and at 4.43 eV all of them do, a spread of 0.28 eV. The first polarisation lies nearly perpendicular to the bc plane and the last at 15° from c, 83° apart. In between, the strongest absorption falls back to 1.0 per μm, at 4.36 eV.", "Up to 11 eV, the mean ε₂, smoothed by 0.1 eV, has peaks of 2.2 at 4.9 eV, 4.4 at 6.1 eV, 2.6 at 7.4 eV and 1.7 at 9.1 eV."]}, "run_times": {"this_property": ["HSE06 single point with band energies (72 atoms, 18 k-points, bands at 6 k-points): 44 s on 32 vCPUs (AMD EPYC).", "r²SCAN+rVV10 single point with independent-particle optics (72 atoms, 24 k-points, 12-point k-mesh for the optics, 358 bands, k·p interpolation between the k-points): 58 s on 16 vCPUs (AMD EPYC).", "r²SCAN+rVV10 single point with independent-particle optics (72 atoms, 24 k-points, 1 k-point for the optics, 103 empty bands): 40 s on 16 vCPUs (AMD EPYC).", "Together these used 50 vCPU-minutes."]}}